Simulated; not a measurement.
{"material": "anatase TiO₂ with 2 Nd for Ti and 1 O vacancy in 12 formula units, in the lowest arrangement found, stress-free", "wanted": "its permittivity, soft modes and gap, as a capacitor's dielectric", "series": ["anatase TiO₂ with 2 M for Ti and 1 O vacancy in 12 formula units, in the lowest arrangement found, stress-free: M changes", "anatase TiO₂ with n times 2 Nd for Ti and 1 O vacancy, in the lowest arrangement found, stress-free: the share changes"], "method": "Plane-wave PAW DFT in VASP 6.6.1 (a patched build, r10 and r13), at 0 K and without spin, in a neutral periodic cell, Ti₁₀Nd₂O₂₃. It has a cutoff of 600 eV, mostly the GW potentials, a correction for Pulay stress, and 16 k-points, moved a quarter of a step off Γ. The 4f shell of Nd is held in the core. The learned potential PET-MAD relaxed all 76 distinct arrangements of the added and missing atoms. It then searched for distortions from 222 shaken starts, and PBEsol relaxed its lowest minimum. The arrangements had two searches, of which the second and longer favoured symmetric ones, and replaced the first only if PBEsol put it 3 meV per formula unit lower. Each functional relaxed the atoms and the lattice itself, and went on downhill wherever a vibration at Γ was unstable, alone or with a strain, whose stiffness was taken from the learned potential. So only distortions with this cell's period were tried. Since the functionals then had different forms of the anatase cell, PBEsol relaxed another functional's form too. That gave no minimum of this phase over 0.5 meV per formula unit below the one that each functional already had, which may be such a form itself. Force constants are by central differences: along all 102 directions in PBEsol, and along the soft and polar ones (28 in r²SCAN+rVV10 and 41 in the LDA) in the others, with PBEsol's between the rest. Optical permittivities and Born charges are by perturbation theory, which VASP doesn't have for meta-GGAs. So each permittivity that is labelled r²SCAN+rVV10 has that functional's structure and forces, but PBEsol's optical part and Born charges on that structure. For fields of 1 MV/cm, the atoms are relaxed at fixed strain under the field's forces on their zero-field Born charges, with the symmetry that the field leaves. Gaps are on a finer mesh through Γ. A hybrid's is for the r²SCAN+rVV10 structure, as PBEsol's gap there plus the hybrid's change from it on a coarse mesh. The dielectric-dependent hybrid is PBE0 with its share of exact exchange set to 1 over PBEsol's mean optical permittivity there.", "definitions": "Permittivities are relative and at fixed strain, for one domain with classical ions at 0 K, and have no part from moving walls, hopping defects or carriers. a, b and c are the conventional axes of the ideal anatase structure, as this cell deforms them. Where it shears them, values along a, b and c are along the three perpendicular directions that lie nearest to them. A mean is a third of the trace. A numerical range is for every force constant being 0.1 eV/Å² stiffer or softer, and a permittivity is given as over a value where a direction that carries a dipole is too flat to resolve. The permittivity between two fields is the change in electric displacement over the change in field, each applied to the relaxed cell. An axis's soft mode is the lowest transverse vibration that gives at least a tenth of the ions' permittivity along it, or else the one that gives most. Where several give about a tenth, a slight change in the forces can change which that is. A negative frequency is an imaginary one. A polar distortion is one that allows a polarisation which the ions on their ideal sites wouldn't, and may be only a dopant's off-centring. Shifts are from the nearest ideal sites, less the anions' mean shift. Their polarisation has no part from the electrons, and includes that of the atoms that move around a dopant or vacancy, which isn't ferroelectricity. Space groups hold within 0.012 Å, and coordinations are Hoppe's effective ones. A cell's framework is the bonds of the cations on Ti's sites, up to 1.3 times each one's mean length. The cell counts as its phase while it keeps most of the ideal framework's bonds, gains few others, and keeps roughly its shape, so it may be tilted, distorted, or rebuilt around a dopant.", "known_errors": ["Against measurements, where the first method is judged by marks that were set beforehand. In these checks alone, a cell with any polar distortion counts as having a 1/ε of 0, since none of the measured crystals is ferroelectric.", "1/ε of rutile, anatase, SnO₂ and GeO₂ at room temperature, in r²SCAN+rVV10, PBEsol and the LDA: 7 values are off by a mean 27%, 31% and 21%, or with signs −23%, −31% and −19% (mark 20%). That misses.", "1/ε of rutile, titanates and BaZrO₃ under 50 K, in r²SCAN+rVV10, PBEsol and the LDA: 6 values are off by a mean 32%, 49% and 31%, or with signs −27%, −49% and −2.7% (mark 20%). That misses.", "1/ε between undoped oxides or their axes, in r²SCAN+rVV10, PBEsol and the LDA: 20 changes are off by 23%, 24% and 26% of their mean size (mark 50%); the sign is right in 20, 20 and 20 of 20 (mark 80%). That passes. Scored again afterwards, with each polar cell's own permittivity: 20 changes are off by 24%, 26% and 26% of their mean size; the sign is right in 20, 19 and 20 of 20.", "1/ε with doping or alloying, in rutile, perovskites and MgO, where Al in rutile has only a sign, in r²SCAN+rVV10, PBEsol and the LDA: 7 changes are off by 132%, 122% and 136% of their mean size (mark 50%); the sign is right in 8, 5 and 7 of 10 (mark 80%). That misses. Scored again afterwards, with each polar cell's own permittivity: 7 changes are off by 62%, 72% and 63% of their mean size; the sign is right in 8, 6 and 7 of 10.", "SrTiO₃'s permittivity between ±1 MV/cm at room temperature, from a fit that is probably extrapolated, and which of two directions in rutile a field lowers more, in r²SCAN+rVV10, PBEsol and the LDA: 1 value is off by 39%, 54% and 17%, or with signs 39%, 54% and 17% (mark 30%); the sign is right in 1, 1 and 1 of 1 (mark 100%). That misses.", "Undoped oxides' soft modes at room temperature, in r²SCAN+rVV10, PBEsol and the LDA: 11 values are off by a mean 17%, 27% and 15%, or with signs −14%, −27% and −9% (mark 15%). That misses.", "Undoped oxides' lattice constants at room temperature, in r²SCAN+rVV10, PBEsol and the LDA: 12 values are off by a mean 0.2%, 0.3% and 1.2%, or with signs −0.2%, −0.3% and −1.2% (mark 0.5%). That passes.", "Undoped oxides' optical permittivity, which for the first method is PBEsol's on its structure, in r²SCAN+rVV10, PBEsol and the LDA: 7 values are off by a mean 15%, 16% and 15%, or with signs 15%, 16% and 15% (mark 10%). That misses.", "Undoped oxides' gaps, mostly optical ones, in HSE06, the dielectric-dependent hybrid, r²SCAN+rVV10, PBEsol and the LDA: 18 values are off by a mean 8%, 6%, 29%, 42% and 40%, or with signs −2.6%, 3.0%, −29%, −42% and −40% (mark 10%); 11 changes are off by 38%, 20%, 38%, 48% and 43% of their mean size (mark 50%); the sign is right in 10, 11, 10, 9 and 10 of 11 (mark 80%). That passes.", "A ferroelectric cell's permittivity is that of one frozen domain. So a dopant or strain that makes it more polar can lower it here, and yet raise it at room temperature, by bringing the Curie point nearer. No such permittivity has a check against measurements.", "A finer k-mesh moved a soft mode's force constant by up to 0.1 eV/Å² in rutile, anatase and SrTiO₃, which is about 3% of a permittivity of 100, and 30% of one of 1,000. Equivalent axes can differ by as much. Four cases were repeated whole on finer meshes, which moved their gaps by under 1%.", "In the first 63 repeats in Quantum ESPRESSO, with other potentials, PBEsol's 1/ε differed by a median 3%. Soft crystals differed more: KTaO₃'s permittivity was about 330 here and 2,500 there, and BaO's 109 and 75.", "A doped cell is one arrangement, and not an average over them. So the arrangement, and the cell's shape, can decide the sign of a change, and of a trend with the share.", "The learned potential slightly favours polar forms. Of the first 135 cells that were searched again from another seed, two ended lower, by 1 and 4 meV per formula unit. "], "doubts": ["Some of these results are doubtful; see the notes after them."], "static_permittivity_along_a_b_c": {"r²SCAN+rVV10": [25.6, 29.8, 21.1], "PBEsol": [27.0, 35.5, 21.8], "LDA": [24.7, 27.1, 20.7]}, "mean_static_permittivity": {"r²SCAN+rVV10": 25.5, "PBEsol": 28.1, "LDA": 24.2}, "principal_static_permittivities": {"r²SCAN+rVV10": [20.1, 25.7, 30.7], "PBEsol": [21.2, 26.8, 36.3], "LDA": [19.9, 24.7, 27.9]}, "optical_permittivity_along_a_b_c": {"PBEsol on the r²SCAN+rVV10 structure": [5.73, 5.6, 5.37], "PBEsol": [5.61, 5.55, 5.3], "LDA": [5.81, 5.69, 5.44]}, "along each form's most polarisable axis (b in r²SCAN+rVV10 and PBEsol, by PBEsol's values; b in the LDA, by r²SCAN+rVV10's values)": {"static_permittivity's_numerical_range": {"r²SCAN+rVV10": [28.9, 31.0], "PBEsol": [34.0, 37.8], "LDA": [26.3, 28.1]}, "permittivity_between_fields_of_±1_MV_per_cm": {"r²SCAN+rVV10": 29.6, "PBEsol": 35.3, "LDA": 27.0}, "polarisation_gained_in_each_field_uC_per_cm2": {"r²SCAN+rVV10": [2.55, 2.52], "PBEsol": [3.02, 3.05], "LDA": [2.32, 2.28]}, "energy_stored_in_each_field_J_per_cm3": {"r²SCAN+rVV10": [1.28, 1.26], "PBEsol": [1.5, 1.51], "LDA": [1.16, 1.14]}}, "soft_mode_along_a_b_c_per_cm": {"r²SCAN+rVV10": [280, 73, 278], "PBEsol": [260, 58, 271], "LDA": [537, 69, 299]}, "its_share_of_the_ions'_permittivity": {"r²SCAN+rVV10": [0.12, 0.09, 0.12], "PBEsol": [0.14, 0.08, 0.15], "LDA": [0.07, 0.08, 0.15]}, "the_cell's_lowest_and_highest_optical_vibration_per_cm": {"PBEsol": [58, 875]}, "gap_eV": {"r²SCAN+rVV10": 3.31, "PBEsol": 2.91, "LDA": 2.88, "HSE06": 4.55, "dielectric-dependent hybrid": 4.62}, "dielectric-dependent_hybrid's_share_of_exact_exchange": 0.18, "space_group": {"r²SCAN+rVV10": "P1, whose arrangement is itself polar", "PBEsol": "P1, whose arrangement is itself polar", "LDA": "P1, whose arrangement is itself polar"}, "a_b_c_A": {"r²SCAN+rVV10": [3.648, 3.534, 11.217], "PBEsol": [3.671, 3.54, 11.23], "LDA": [3.603, 3.494, 11.112]}, "angles_deg": {"r²SCAN+rVV10": [92.7, 94.9, 94.6], "PBEsol": [92.5, 92.5, 94.1], "LDA": [92.8, 95.3, 94.6]}, "volume_per_formula_unit_A3": {"r²SCAN+rVV10": 35.86, "PBEsol": 36.32, "LDA": 34.65}, "mean_polar_shift_of_Ti_along_a_b_c_A": {"r²SCAN+rVV10": [-0.029, -0.035, -0.011], "PBEsol": [-0.035, -0.027, -0.016], "LDA": [-0.023, -0.033, -0.009]}, "polarisation_of_the_ions'_shifts_by_formal_charges_uC_per_cm2": {"r²SCAN+rVV10": 12.9, "PBEsol": 13.4, "LDA": 12.1}, "what_explains_them_in_r²SCAN+rVV10": {"by_element": {"Ti": {"mean_bond_A": 1.909, "shortest_bond_A": 1.728, "coordination": 5.1, "largest_shift_A": 0.93, "mean_PBEsol_born_charge_along_a_b_c_e": [5.54, 5.31, 4.96]}, "Nd": {"mean_bond_A": 2.394, "shortest_bond_A": 2.243, "coordination": 6.1, "largest_shift_A": 0.82, "mean_PBEsol_born_charge_along_a_b_c_e": [4.41, 4.58, 4.38]}, "O": {"largest_shift_A": 1.39, "mean_PBEsol_born_charge_along_a_b_c_e": [-2.79, -2.7, -2.54]}}, "framework's_bonds": {"ideal": 69, "lost": 3, "new": 3}, "cations_on_the_sites_beside_each_anion_vacancy": ["Nd Ti Ti"], "valence_edge": {"over_the_mean_potential_at_the_oxygen_cores_eV": 122.19, "elements'_shares": {"O": 0.94, "Ti": 0.05}}, "conduction_edge": {"over_the_mean_potential_at_the_oxygen_cores_eV": 125.51, "elements'_shares": {"Ti": 0.94, "O": 0.05}}}, "changes": {"from": "anatase TiO₂, stress-free", "1000 over the mean static permittivity": {"r²SCAN+rVV10": 18.2, "PBEsol": 16.3, "LDA": 19.0, "methods_agree_on_the_sign": "yes"}, "the permittivity between fields of ±1 MV/cm along the most polarisable axis": {"r²SCAN+rVV10": -27.7, "PBEsol": -27.3, "LDA": -26.1, "methods_agree_on_the_sign": "yes"}, "the gap, in eV": {"r²SCAN+rVV10": 0.76, "PBEsol": 0.77, "LDA": 0.77, "HSE06": 0.86, "dielectric-dependent hybrid": 1.12, "methods_agree_on_the_sign": "yes"}}, "r²SCAN+rVV10_structure": {"cell_A": [[7.284, -0.304, -0.303], [1.362, 5.08, 5.398], [1.782, -5.511, 5.653]], "fractional_positions": {"Ti": "0.0325 0.3078 0.7038; 0.0284 0.9347 0.9813; 0.9709 0.6610 0.3570; 0.3703 0.1373 0.3741; 0.5354 0.9123 0.9851; 0.4730 0.7297 0.3541; 0.3202 0.5320 0.1090; 0.3605 0.7436 0.7248; 0.9060 0.0571 0.4115; 0.8642 0.7102 0.7467", "Nd": "0.5631 0.3241 0.6742; 0.7715 0.4014 0.1365", "O": "0.1373 0.1429 0.3356; 0.0510 0.5209 0.1630; 0.3646 0.5136 0.8790; 0.2845 0.2441 0.5987; 0.5337 0.1309 0.9019; 0.6875 0.1936 0.3891; 0.4286 0.3324 0.2132; 0.4056 0.9107 0.5238; 0.2382 0.6884 0.3106; 0.2856 0.8526 0.9702; 0.4101 0.5827 0.5617; 0.5426 0.6419 0.1130; 0.0970 0.7972 0.7656; 0.4989 0.9593 0.2195; 0.8436 0.4763 0.8472; 0.8851 0.1793 0.6280; 0.0107 0.1717 0.9300; 0.8840 0.8447 0.5309; 0.7229 0.6099 0.3541; 0.8049 0.8432 0.9538; 0.9921 0.5236 0.5584; 0.6026 0.7731 0.7686; 0.9470 0.9077 0.2179"}}, "notes_on_the_results": {"doubts": ["The anatase cell ends in another form in PBEsol than in the LDA, so their values are for different structures, in which some distances differ by about 0.6 Å or more, even at one volume.", "The anatase cell is partly rebuilt, since in r²SCAN+rVV10 its framework has 3 bonds that the ideal phase lacks.", "The anatase cell is partly rebuilt, since in PBEsol and the LDA its framework has 4 bonds that the ideal phase lacks."]}, "run_times": ["a search with the learned potential PET-MAD (35 atoms): 323 s on 16 vCPUs (AMD EPYC).", "a search with the learned potential PET-MAD (35 atoms): 255 s on 32 vCPUs (Intel Xeon).", "PBEsol relaxation in VASP, 4 runs (35 atoms): 263 to 1,232 s each on 32 vCPUs (AMD EPYC, Intel Xeon).", "PBEsol forces on displaced atoms in VASP, 17 runs (35 atoms): 1,097 to 2,460 s each on 32 vCPUs (AMD EPYC, Intel Xeon).", "r²SCAN+rVV10 relaxation in VASP, 4 runs (35 atoms): 1,218 to 1,507 s each on 32 vCPUs (AMD EPYC, Intel Xeon).", "PBEsol permittivity and Born charges by perturbation theory in VASP, 2 runs (35 atoms): 1,763 to 2,326 s each on 32 vCPUs (AMD EPYC).", "r²SCAN+rVV10 forces on displaced atoms in VASP, 17 runs (35 atoms): 817 to 2,665 s each on 32 vCPUs (AMD EPYC, Intel Xeon).", "LDA relaxation in VASP, 2 runs (35 atoms): 444 to 1,212 s each on 32 vCPUs (AMD EPYC, Intel Xeon).", "LDA forces on displaced atoms in VASP, 11 runs (35 atoms): 278 to 1,972 s each on 32 vCPUs (AMD EPYC, Intel Xeon).", "r²SCAN+rVV10 relaxation under constant forces in VASP, 2 runs (35 atoms): 1,728 to 1,853 s each on 32 vCPUs (AMD EPYC, Intel Xeon).", "r²SCAN+rVV10 levels on a fine mesh in VASP (35 atoms): 634 s on 32 vCPUs (AMD EPYC).", "PBEsol relaxation under constant forces in VASP, 2 runs (35 atoms): 530 to 683 s each on 32 vCPUs (AMD EPYC).", "PBEsol levels on a fine mesh in VASP, 2 runs (35 atoms): 382 to 421 s each on 32 vCPUs (AMD EPYC, Intel Xeon).", "LDA permittivity and Born charges by perturbation theory in VASP (35 atoms): 2,116 s on 32 vCPUs (AMD EPYC).", "LDA relaxation under constant forces in VASP, 2 runs (35 atoms): 438 to 507 s each on 32 vCPUs (AMD EPYC).", "LDA levels on a fine mesh in VASP (35 atoms): 438 s on 32 vCPUs (AMD EPYC).", "HSE06 single point in VASP (35 atoms): 1,016 s on 32 vCPUs (AMD EPYC).", "dielectric-dependent hybrid single point in VASP (35 atoms): 734 s on 32 vCPUs (AMD EPYC)."]}